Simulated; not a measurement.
{"formula": "CeZnIn", "space_group": "P6_3/mmc", "property": "Bader charges", "method": {"name": "r²SCAN, with Bader's analysis of the density", "program": "our DFT code", "known_error": "In our tests on over 100 crystals, our DFT code's and VASP's mean charges of an element differed by 0.01 e in the median, and by about 0.3 e at most, in perchlorates, where our DFT code's match a calculation with all the electrons."}, "notes": ["A Bader charge is not an oxidation state: in a salt it's usually smaller, and in an alloy it also counts how the atoms share the space.", "Our own script averages the atoms' charges, and gives any maximum of the density on a bond between two like atoms of a non-metal or metalloid to those atoms.", "Electrons between the atoms, as in an electride, count as an atom's unless the density has a maximum there.", "The remaining notes are on the crystal's structure and ground state.", "A real form can lie above another if it is made at high pressure or temperature. DFT can also misrank two forms, as r²SCAN puts rutile above anatase, and hcp Co above bcc.", "r²SCAN leaves the 4f electron of trivalent Ce at the Fermi level, which can make an insulator a metal. A partly filled 4f shell has several states in r²SCAN, and a calculation can end in one that is up to 0.1 eV per atom above the lowest.", "r²SCAN can give a metal moments that are too large, or that the real one lacks, and can choose the wrong order."], "values": {"mean_charges_e": {"Ce": 1.32, "Zn": -0.49, "In": -0.83}, "mean_basin_volumes_Å3": {"Ce": 23.7, "Zn": 21.5, "In": 29.4}}, "structure": {"cell": {"a": 4.74, "c": 7.672}, "sites": [["Ce", "2a", 0, 0, 0], ["Zn", "2c", "1/3", "2/3", 0.25], ["In", "2d", "1/3", "2/3", 0.75]], "relaxed_in": "r²SCAN", "starting_structure": "a calculated one from the Materials Project"}, "ground_state": {"method": "r²SCAN", "program": "our DFT code", "energy_above_hull_meV_per_atom": 37, "magnetic_order": "antiferromagnetic"}, "notes_on_the_results": {"notes": ["The remaining notes are on the crystal's structure and ground state.", "The crystal lies 37 meV per atom above another structure of this formula, one from OQMD in space group P6_3mc."]}, "run_times": {"this_property": ["Our DFT code, r²SCAN single point with Bader charges (12 atoms, 378 k-points, spin-polarised): 2.3 min on 16 vCPUs (AMD EPYC)."]}}